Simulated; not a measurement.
{"formula": "Zn3BeO4", "space_group": "Pmn2_1", "property": "phonon spectrum", "method": {"name": "harmonic phonons by finite displacements in r²SCAN", "program": "The DFT code for the forces and phonopy 4.13 for the interpolation, with our own scripts for the force constants and sums", "known_error": "In our tests of r²SCAN on insulators without moments, the highest optical frequency at Γ, without any longitudinal shift, was typically 1.3% from the measured one (91 crystals) and the entropy at 298 K 1.2% (62), with nine in ten within about 6 and 4%, but one soft polar mode was 30% too low."}, "notes": ["The force constants are from frozen waves at 12 distinct wavevectors, on a superlattice that is at least 10 Å across.", "The LO–TO splitting is from Born charges and ε∞ found by perturbation theory with r²SCAN.", "The optical frequencies at Γ are without the shift of the longitudinal modes.", "The sums over the modes are given whether or not the crystal survives to each temperature, and leave out anharmonicity and thermal expansion.", "An instability between the calculated wavevectors could be missed, as could a weak one to a uniform strain.", "The Debye temperature is that of a Debye spectrum with the same mean frequency, and can lie far from the usual one, which rests on the sound waves.", "The dispersion's lines are in the reciprocal axes of the conventional cell, and run from Γ up to the wave that doubles the primitive cell. A point with * is interpolated, which is least sure for the lowest branches, and can make a real mode imaginary. At ζ = 0 the longitudinal modes have their shift for that direction.", "Wavevectors q are in the reciprocal axes of the conventional cell.", "The remaining notes are on the crystal's structure and ground state.", "The gap of an oxide of Zn, Cd, In or tetravalent Sn in r²SCAN is often half the real one."], "caution": "The crystal's structure or ground state is in some doubt; see the notes after the results.", "structure": {"cell": {"a": 6.163, "b": 5.35, "c": 5.011}, "sites": [["Zn", "2a", 0, 0.1536, 0], ["Zn", "4b", 0.2476, 0.3283, 0.4979], ["Be", "2a", 0, 0.8273, 0.4966], ["O", "2a", 0, 0.1199, 0.6066], ["O", "2a", 0, 0.8229, 0.1689], ["O", "4b", 0.2231, 0.6817, 0.6047]], "relaxed_in": "r²SCAN", "starting_structure": "a calculated one from the Alexandria database"}, "values": {"has_imaginary_modes": false, "highest_frequency_cm-1": 811, "optical_frequencies_at_gamma_cm-1": [98, 107, 120, 136, 136, 139, 159, 164, 182, 188, 194, 196, 197, 219, 227, 349, 350, 358, 372, 408, 419, 429, 440, 446, 455, 456, 497, 498, 499, 517, 519, 530, 536, 554, 562, 562, 572, 614, 629, 649, 680, 694, 700, 707, 721], "highest_longitudinal_frequency_at_gamma_cm-1": 811, "frequencies_at_zone_boundary_cm-1": {"q = (0, 1/2, 0)": [70, 80, 91, 94, 111, 119, 129, 134, 147, 149, 164, 172, 178, 191, 194, 214, 215, 220, 362, 372, 387, 387, 398, 412, 429, 432, 434, 455, 469, 473, 506, 511, 512, 516, 518, 544, 553, 562, 577, 578, 620, 631, 670, 682, 702, 706, 711, 802], "q = (0, 0, 1/2)": [83, 83, 84, 84, 109, 109, 119, 119, 143, 143, 165, 165, 186, 186, 201, 201, 226, 226, 369, 369, 392, 392, 416, 416, 439, 439, 441, 441, 460, 460, 494, 494, 519, 519, 531, 531, 564, 564, 572, 572, 631, 631, 676, 676, 683, 683, 785, 785], "q = (1/2, 0, 0)": [84, 84, 87, 87, 132, 132, 153, 153, 154, 154, 161, 161, 186, 186, 198, 198, 220, 220, 367, 367, 383, 383, 396, 396, 438, 438, 471, 471, 482, 482, 504, 504, 511, 511, 538, 538, 549, 549, 573, 573, 620, 620, 676, 676, 708, 708, 757, 757], "q = (1/2, 0, 1/2)": [98, 98, 112, 112, 118, 118, 130, 130, 142, 142, 163, 163, 191, 191, 204, 204, 226, 226, 381, 381, 400, 400, 406, 406, 435, 435, 440, 440, 455, 455, 500, 500, 516, 516, 540, 540, 554, 554, 581, 581, 625, 625, 677, 677, 690, 690, 782, 782], "q = (0, 1/2, 1/2)": [104, 104, 110, 110, 119, 119, 120, 120, 128, 128, 167, 167, 178, 178, 188, 188, 237, 237, 386, 386, 400, 400, 408, 408, 439, 439, 445, 445, 458, 458, 484, 484, 492, 492, 530, 530, 560, 560, 587, 587, 630, 630, 669, 669, 716, 716, 772, 772], "q = (1/2, 1/2, 0)": [107, 107, 110, 110, 116, 116, 126, 126, 155, 155, 166, 166, 198, 198, 211, 211, 212, 212, 376, 376, 386, 386, 400, 400, 416, 416, 449, 449, 490, 490, 497, 497, 520, 520, 539, 539, 550, 550, 576, 576, 624, 624, 666, 666, 705, 705, 765, 765], "q = (1/2, 1/2, 1/2)": [113, 113, 119, 119, 121, 121, 131, 131, 132, 132, 173, 173, 183, 183, 188, 188, 243, 243, 382, 382, 404, 404, 405, 405, 439, 439, 447, 447, 460, 460, 486, 486, 514, 514, 531, 531, 539, 539, 564, 564, 633, 633, 698, 698, 719, 719, 756, 756]}, "dispersion_cm-1": {"(ζ, 0, 0)": {"ζ = 0": [0, 0, 0, 98, 107, 120, 136, 136, 139, 159, 164, 182, 188, 194, 196, 197, 219, 227, 350, 358, 372, 408, 419, 426, 429, 440, 446, 455, 459, 497, 499, 499, 517, 523, 530, 536, 556, 562, 562, 572, 614, 629, 680, 694, 700, 707, 721, 776], "ζ = 1/4*": [44, 44, 87, 110, 110, 124, 131, 140, 148, 156, 170, 174, 186, 189, 197, 203, 217, 223, 355, 363, 377, 400, 402, 413, 435, 443, 450, 468, 472, 488, 495, 502, 519, 523, 530, 535, 551, 562, 566, 573, 616, 626, 678, 682, 702, 714, 731, 772], "ζ = 1/2": [84, 84, 87, 87, 132, 132, 153, 153, 154, 154, 161, 161, 186, 186, 198, 198, 220, 220, 367, 367, 383, 383, 396, 396, 438, 438, 471, 471, 482, 482, 504, 504, 511, 511, 538, 538, 549, 549, 573, 573, 620, 620, 676, 676, 708, 708, 757, 757]}, "(0, ζ, 0)": {"ζ = 0": [0, 0, 0, 98, 107, 120, 136, 136, 139, 159, 164, 182, 188, 194, 196, 198, 219, 227, 349, 350, 372, 408, 418, 427, 429, 440, 455, 456, 457, 497, 498, 499, 518, 519, 530, 554, 554, 562, 562, 575, 614, 629, 649, 680, 700, 707, 720, 804], "ζ = 1/4*": [46, 49, 97, 100, 115, 121, 127, 129, 138, 155, 156, 176, 180, 183, 192, 208, 222, 230, 355, 358, 381, 402, 409, 420, 428, 437, 444, 455, 459, 482, 502, 506, 510, 526, 532, 543, 547, 565, 574, 574, 618, 629, 656, 693, 698, 701, 716, 803], "ζ = 1/2": [70, 80, 91, 94, 111, 119, 129, 134, 147, 149, 164, 172, 178, 191, 194, 214, 215, 220, 362, 372, 387, 387, 398, 412, 429, 432, 434, 455, 469, 473, 506, 511, 512, 516, 518, 544, 553, 562, 577, 578, 620, 631, 670, 682, 702, 706, 711, 802]}, "(0, 0, ζ)": {"ζ = 0": [0, 0, 0, 98, 107, 120, 136, 136, 139, 159, 164, 182, 188, 194, 196, 197, 223, 227, 349, 358, 372, 407, 419, 429, 438, 446, 447, 455, 456, 497, 498, 499, 517, 519, 533, 536, 554, 562, 571, 572, 615, 629, 649, 681, 694, 707, 721, 811], "ζ = 1/4": [50, 51, 93, 102, 112, 117, 117, 135, 138, 148, 151, 167, 186, 188, 195, 203, 213, 244, 357, 370, 373, 405, 414, 433, 433, 439, 444, 447, 452, 486, 490, 509, 511, 516, 533, 540, 562, 563, 564, 572, 622, 632, 656, 680, 690, 698, 747, 805], "ζ = 1/2": [83, 83, 84, 84, 109, 109, 119, 119, 143, 143, 165, 165, 186, 186, 201, 201, 226, 226, 369, 369, 392, 392, 416, 416, 439, 439, 441, 441, 460, 460, 494, 494, 519, 519, 531, 531, 564, 564, 572, 572, 631, 631, 676, 676, 683, 683, 785, 785]}}, "density_of_states": {"bin_width_cm-1": 50, "percent_of_modes": [0, 4, 15, 12, 6, 0, 0, 8, 11, 9, 11, 7, 4, 5, 4, 3, 0]}, "mean_frequency_cm-1": 389, "mean_frequency_by_element_cm-1": {"Zn": 189, "Be": 633, "O": 477}, "debye_temperature_of_the_mean_frequency_K": 746, "widest_gap_cm-1": 104, "branch_groups": [{"branches": 18, "range_cm-1": [0, 245], "kinetic_energy_percent": {"Zn": 87, "O": 11}}, {"branches": 22, "range_cm-1": [349, 589], "kinetic_energy_percent": {"O": 85}}, {"branches": 2, "range_cm-1": [614, 633], "kinetic_energy_percent": {"O": 92}}, {"branches": 6, "range_cm-1": [649, 811], "kinetic_energy_percent": {"Be": 74, "O": 25}}], "zero_point_energy_meV_per_atom": 72.3, "vibrational_free_energy_meV_per_atom": {"50 K": 72, "100 K": 71, "200 K": 62, "298 K": 47, "600 K": -34, "1000 K": -196}, "vibrational_entropy_J_per_K_mol_atoms": {"50 K": 1.1, "100 K": 4.5, "200 K": 11.6, "298 K": 18.0, "600 K": 32.6, "1000 K": 44.7}, "isochoric_heat_capacity_J_per_K_mol_atoms": {"50 K": 2.8, "100 K": 7.1, "200 K": 13.9, "298 K": 18.2, "600 K": 22.8, "1000 K": 24.1}, "isochoric_specific_heat_at_298_K_J_per_g_K": 0.542, "mean_on_site_force_constant_N_per_m": {"Zn": 185, "Be": 226, "O": 232}, "rms_displacement_along_one_axis_at_298_K_Å": {"Zn": 0.08, "Be": 0.076, "O": 0.075}, "rms_displacement_along_one_axis_at_0_K_Å": {"Zn": 0.042, "Be": 0.059, "O": 0.052}, "rms_displacement_by_axis_at_298_K_Å": {"Zn": {"a": 0.079, "b": 0.079, "c": 0.081}, "Be": {"a": 0.077, "b": 0.076, "c": 0.076}, "O": {"a": 0.075, "b": 0.075, "c": 0.076}}}, "ground_state": {"method": "r²SCAN", "program": "dft", "energy_above_hull_meV_per_atom": 23, "magnetic_order": "none"}, "notes_on_the_results": {"notes": ["The zone's boundary is listed only where a wave doubles the cell. The softest mode there has 78% of its kinetic energy on Zn and 19% on O, and moves the atoms mostly along a. Zn moves furthest.", "The remaining notes are on the crystal's structure and ground state.", "Learned potentials relaxed some other structures of this formula and put them higher, and DFT didn't calculate them, so one may still be lower."]}, "run_times": {"this_property": ["r²SCAN single point (16 atoms, 192 k-points): 33 s on 4 vCPUs (AMD EPYC).", "r²SCAN single point, 118 runs: from 11 s (16 atoms, 192 k-points) to 44 s (32 atoms, 96 k-points) on 16 vCPUs (AMD EPYC), summing to 44 min.", "r²SCAN single point, 52 runs (64 atoms, 48 k-points): 28 to 67 s each on 16 vCPUs (AMD EPYC), summing to 39 min.", "r²SCAN DFPT permittivity and Born charges with their ground state (16 atoms, 96 k-points, further k-points of its own for the field's response): 24 s on 16 vCPUs (AMD EPYC).", "phonopy, phonon spectrum and thermal properties from given force constants (16 atoms): 3 s on 4 vCPUs (AMD EPYC).", "phonopy, phonon density of states from given force constants (16 atoms): 2 s on 4 vCPUs (AMD EPYC).", "phonopy, phonon dispersion from given force constants (16 atoms): 1 s on 4 vCPUs (AMD EPYC).", "Together these used 22 vCPU-hours."]}}